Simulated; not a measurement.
{"formula": "Sc2(HPO3)3", "space_group": "P6_3/m", "property": "dielectric response", "method": {"name": "r²SCAN perturbation theory, at 0 K", "program": "dft", "known_error": "In our tests against measurements, in r²SCAN, electronic permittivities under 5, in transition metals' compounds, were typically 10% off (4 crystals), and static ones under 20 were 4% off (85, mostly measured at room temperature), but no tested crystal was molecular or hydrogen-bonded."}, "notes": ["Harmonic stretches of bonds to H lie several per cent above the real ones.", "Any group that turns in the real crystal, and would add to the static permittivity, is held here in one orientation.", "The indices and the reflectance, at normal incidence, hold well below the gap and above the vibrations, and the polarisability is by Clausius and Mossotti's relation. A single permittivity is a mean over directions, and the single index and the reflectance follow from the mean electronic permittivity. The principal indices are listed lowest first, and the birefringence is their spread.", "Tensors have x along a and y in the plane of a and b, and a Born tensor is that of the atom at its site's listed position, with a row for each direction of the field. An element's sites are numbered in the structure's order.", "The listed frequencies are harmonic, at Γ and transverse, with each degenerate set given once. Stability away from Γ wasn't calculated.", "The remaining notes are on the crystal's structure and ground state.", "The gap in r²SCAN is typically 20 to 30% too narrow, by our tests."], "structure": {"cell": {"a": 8.375, "c": 7.716}, "sites": [["Sc", "4f", "1/3", "2/3", 0.0459], ["H", "6h", 0.0076, 0.1766, 0.25], ["P", "6h", 0.355, 0.0421, 0.25], ["O", "6h", 0.139, 0.4997, 0.25], ["O", "12i", 0.1511, 0.7118, 0.5853]], "relaxed_in": "r²SCAN", "starting_structure": "a measured one from the Crystallography Open Database"}, "values": {"static_permittivity": 5.79, "electronic_permittivity": 2.62, "ionic_permittivity": 3.17, "refractive_index": 1.62, "principal_refractive_indices": [1.602, 1.602, 1.647], "birefringence": 0.045, "reflectance_below_the_gap": 0.056, "electronic_polarisability_Å3_per_formula_unit": 19.6, "static_permittivity_tensor": [[5.38, 0, 0], [0, 5.38, 0], [0, 0, 6.6]], "electronic_permittivity_tensor": [[2.57, 0, 0], [0, 2.57, 0], [0, 0, 2.71]], "born_charges_e": [{"site": "Sc", "mean": 3.84, "tensor": [[3.62, -0.17, 0], [0.17, 3.62, 0], [0, 0, 4.28]]}, {"site": "H", "mean": -0.28, "tensor": [[-0.31, 0.01, 0], [0.05, -0.29, 0], [0, 0, -0.23]]}, {"site": "P", "mean": 3.26, "tensor": [[2.09, -0.05, 0], [-0.44, 4.14, 0], [0, 0, 3.56]]}, {"site": "O1", "mean": -1.99, "tensor": [[-1.74, -1.32, 0], [-0.94, -2.38, 0], [0, 0, -1.84]]}, {"site": "O2", "mean": -1.78, "tensor": [[-2.22, -0.05, 1.08], [-0.18, -0.95, 0.15], [1.12, -0.01, -2.17]]}], "infrared_active_frequencies_cm-1": [183, 209, 226, 229, 358, 366, 447, 517, 541, 1004, 1018, 1025, 1069, 1152, 2498], "permittivity_that_each_adds": [0.04, 0.45, 0.36, 0.0, 0.63, 0.9, 0.02, 0.09, 0.13, 0.24, 0.0, 0.02, 0.13, 0.16, 0.0], "other_optical_frequencies_cm-1": [77, 78, 80, 108, 115, 118, 124, 141, 151, 174, 190, 193, 217, 217, 223, 223, 241, 293, 349, 351, 379, 385, 386, 416, 450, 456, 479, 500, 521, 522, 553, 558, 561, 995, 1014, 1019, 1019, 1020, 1021, 1032, 1048, 1057, 1072, 1090, 1097, 1097, 1190, 1205, 2498, 2502, 2506], "highest_polar_longitudinal_frequency_cm-1": 2502}, "ground_state": {"method": "r²SCAN", "program": "dft", "energy_above_hull_meV_per_atom": 8, "magnetic_order": "none"}, "notes_on_the_results": {"notes": ["Of the 3.17 that the ions add to the mean permittivity, 0.90 comes from the vibration at 366 cm⁻¹ (kinetic energy 45% Sc and 44% O), 0.63 from that at 358 cm⁻¹ (45% Sc and 44% O) and 0.45 from that at 209 cm⁻¹ (68% O, 19% P and 11% Sc). The polar vibrations' mean frequency, weighted by what each adds and taken over inverse squares, is 321 cm⁻¹.", "The lowest optical vibration's kinetic energy is 78% O and 15% P, and the highest one's 97% H.", "The structure's symmetry forbids piezoelectricity."]}, "run_times": {"this_property": ["r²SCAN DFPT Γ-point phonons, permittivity and Born charges with their ground state (34 atoms, 3×3×3 k-mesh, further k-points of its own for the field's response): 59 s on 16 vCPUs (AMD EPYC)."]}}